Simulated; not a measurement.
{"material": "amorphous La₀.₅Si₀.₅O₁.₀₇N₀.₄₆ on GaN", "family": "amorphous insulators on GaN and silicon carbide", "design": {"channel": "GaN", "host": "La", "guest": "Si", "share": 0.5, "nitrogen": 0.3}, "what": "one cell of amorphous La₀.₅Si₀.₅O₁.₀₇N₀.₄₆", "formula": "La21N19O45Si21", "method": "Quenched from the melt with the learned potential PET-MAD, which also gave the vibrations, and relaxed with its cell in r²SCAN (our DFT code). The gap with vibrations is from one snapshot, so its difference from the gap at rest is noisy. A gap is at Γ. It passes over one filled level for every 20 anions, and up to as many empty ones that are spread over fewer than ten atoms. The optical permittivity is from r²SCAN in VASP.", "check_against_measurements": {"summary": "Barriers for holes were compared with 18 photoemission values from three groups, mostly of simple oxides on GaN. A change of insulator within one group's values was 0.63 eV off, against 1.03 eV for predicting no change, but among the metal oxides alone it was hardly better than predicting no change. Barriers for electrons failed the same check (1.6 eV off, no better than no change), and oxynitrides, the interface's own dipole and the other properties are unchecked.", "properties": {"barrier for holes": {"bar": "missed, with an error in a change of 0.63 eV, where 0.5 was allowed and predicting no change gives 1.03", "least_change_taken_as_resolved": "0.65 eV"}}, "failed": {"barrier for electrons": "an error in a change of 1.63 eV, against a bar of 0.50 and 1.60 for predicting no change"}}, "known_limit": "Against 12 measured cases on GaN and SiC, ten of this method's conduction edges were within about 0.8 eV, as often high as low. MgO's was about 3 eV too low, and that of an oxide of Al and Ti 1.5 eV too high. So a change in the barrier for electrons between insulators was no better than predicting none.", "caveats": ["By our own rule, a cell is partly crystallised if its cations' strongest Bragg peak is over half a perfect crystal's. Glassy ones have 0.15 to 0.4 of it, and some lie between.", "The hybrid's gaps of these glasses can miss those of real films by about 2 eV either way. Silica's is 9.9 eV against a measured 8.9 (Afanas'ev and Stesmans, 2000), and MgO's barriers on GaN are 2.3 eV for holes and 0.1 for electrons, against a measured 1.2 and 2.8 (Supardan and colleagues, 2019)."], "quench_ps": 13.8, "partly_crystallised": false, "density_g_cm3": 4.722, "optical_permittivity_zz": 3.798, "gap_ev": {"r2scan": 3.672, "hse06": 4.352, "dielectric_dependent_pbe0": 5.2, "dielectric_dependent_pbe0_with_vibrations": 4.913}, "cations": {"La": {"anions_around": 7.0, "median_bond_angstrom": 2.541}, "Si": {"anions_around": 4.0, "median_bond_angstrom": 1.669}}, "largest_force_left_ev_angstrom": 0.048, "structure_from_learned_potential": {"lattice_angstrom": [[11.656, 0.0, 0.0], [0.0, 11.656, 0.0], [0.0, 0.0, 11.656]], "sites_fractional": [["La", 0.4567, 0.8755, 0.3947], ["O", 0.7015, 0.6638, 0.97], ["O", 0.4323, 0.3165, 0.5542], ["La", 0.7679, 0.7969, 0.4845], ["Si", 0.3728, 0.6603, 0.6587], ["O", 0.981, 0.604, 0.1953], ["N", 0.1673, 0.2191, 0.1124], ["Si", 0.7152, 0.4804, 0.4003], ["O", 0.859, 0.8453, 0.3043], ["O", 0.3508, 0.0881, 0.0943], ["O", 0.9422, 0.7038, 0.0012], ["O", 0.6278, 0.764, 0.317], ["O", 0.1875, 0.9565, 0.2422], ["N", 0.9472, 0.2567, 0.5629], ["Si", 0.0829, 0.3072, 0.5631], ["La", 0.9906, 0.0395, 0.6967], ["Si", 0.3534, 0.6294, 0.2455], ["O", 0.8323, 0.4182, 0.4497], ["La", 0.462, 0.2008, 0.9529], ["Si", 0.3012, 0.1931, 0.1729], ["N", 0.7975, 0.3901, 0.9756], ["La", 0.7952, 0.7173, 0.1665], ["La", 0.406, 0.8939, 0.0769], ["Si", 0.2942, 0.9777, 0.8506], ["O", 0.9466, 0.2017, 0.0142], ["O", 0.3376, 0.248, 0.7925], ["O", 0.3895, 0.3061, 0.1408], ["Si", 0.1786, 0.8193, 0.2709], ["N", 0.6979, 0.5456, 0.266], ["O", 0.5188, 0.9758, 0.2366], ["N", 0.305, 0.183, 0.3159], ["O", 0.8152, 0.2974, 0.1905], ["La", 0.342, 0.3637, 0.3847], ["La", 0.105, 0.0031, 0.0487], ["N", 0.6609, 0.5938, 0.48], ["Si", 0.8807, 0.3217, 0.0712], ["O", 0.3636, 0.5336, 0.6013], ["N", 0.6514, 0.2327, 0.8478], ["N", 0.2434, 0.8788, 0.9474], ["Si", 0.8417, 0.3517, 0.5855], ["La", 0.6085, 0.356, 0.1887], ["O", 0.972, 0.9547, 0.8692], ["La", 0.8499, 0.5568, 0.8765], ["La", 0.4965, 0.5838, 0.9238], ["Si", 0.6158, 0.0709, 0.2084], ["Si", 0.6733, 0.3634, 0.9014], ["O", 0.2742, 0.6616, 0.7581], ["La", 0.1446, 0.092, 0.3844], ["N", 0.3349, 0.9381, 0.7158], ["O", 0.0801, 0.4559, 0.586], ["Si", 0.6891, 0.18, 0.7158], ["Si", 0.6023, 0.6313, 0.3464], ["La", 0.1168, 0.7663, 0.8378], ["O", 0.1451, 0.3122, 0.4382], ["La", 0.2463, 0.4543, 0.0783], ["O", 0.5993, 0.8767, 0.5379], ["N", 0.1628, 0.2306, 0.6577], ["O", 0.7131, 0.8635, 0.8423], ["O", 0.4282, 0.0125, 0.893], ["O", 0.6958, 0.8673, 0.0638], ["N", 0.3189, 0.7713, 0.2569], ["O", 0.4993, 0.6703, 0.7169], ["N", 0.9494, 0.0749, 0.3244], ["N", 0.1854, 0.0777, 0.8485], ["N", 0.1298, 0.3134, 0.8868], ["O", 0.6055, 0.1845, 0.2885], ["N", 0.7176, 0.2899, 0.6197], ["O", 0.3503, 0.7666, 0.5664], ["O", 0.9111, 0.9626, 0.1151], ["Si", 0.0418, 0.7978, 0.5227], ["N", 0.1297, 0.8476, 0.6308], ["O", 0.7412, 0.0245, 0.2552], ["Si", 0.0463, 0.6699, 0.0903], ["Si", 0.2668, 0.8815, 0.6029], ["O", 0.5765, 0.1017, 0.6752], ["O", 0.6218, 0.1124, 0.0752], ["Si", 0.8776, 0.9758, 0.2508], ["O", 0.4649, 0.6054, 0.3365], ["O", 0.6169, 0.3812, 0.3998], ["O", 0.5667, 0.3889, 0.992], ["O", 0.103, 0.7833, 0.1514], ["O", 0.8713, 0.4726, 0.6609], ["O", 0.2952, 0.9728, 0.4973], ["O", 0.4052, 0.5988, 0.1164], ["La", 0.5421, 0.8944, 0.7296], ["La", 0.8068, 0.1962, 0.3754], ["O", 0.6608, 0.4741, 0.8119], ["N", 0.1083, 0.7755, 0.3918], ["Si", 0.0766, 0.2725, 0.015], ["N", 0.2498, 0.5316, 0.2784], ["La", 0.5629, 0.4505, 0.6142], ["O", 0.0304, 0.581, 0.7662], ["La", 0.3848, 0.1467, 0.6168], ["La", 0.229, 0.458, 0.7571], ["Si", 0.1978, 0.2127, 0.8021], ["La", 0.797, 0.0299, 0.952], ["N", 0.9746, 0.6636, 0.546], ["O", 0.0081, 0.3869, 0.0746], ["O", 0.3463, 0.4677, 0.9076], ["O", 0.799, 0.0918, 0.7397], ["La", 0.0715, 0.564, 0.3696], ["O", 0.9358, 0.8936, 0.5402], ["O", 0.1404, 0.6111, 0.008], ["Si", 0.9874, 0.5537, 0.6362], ["Si", 0.6599, 0.7968, 0.9517], ["O", 0.5216, 0.79, 0.9351]]}, "structure_after_r2scan": {"lattice_angstrom": [[11.556, 0.047, 0.221], [0.047, 11.683, 0.213], [0.221, 0.213, 11.711]], "sites_fractional": [["La", 0.4601, 0.8604, 0.3962], ["O", 0.7012, 0.6609, 0.9775], ["O", 0.443, 0.3119, 0.5349], ["La", 0.7698, 0.7867, 0.4917], ["Si", 0.3831, 0.6633, 0.6701], ["O", 0.9915, 0.5877, 0.1995], ["N", 0.1742, 0.2386, 0.0814], ["Si", 0.7318, 0.4776, 0.3919], ["O", 0.8582, 0.8471, 0.3141], ["O", 0.344, 0.0933, 0.0954], ["O", 0.9457, 0.7029, 0.0101], ["O", 0.6339, 0.7608, 0.3216], ["O", 0.1837, 0.954, 0.2337], ["N", 0.9558, 0.2575, 0.5665], ["Si", 0.0892, 0.3142, 0.5578], ["La", 0.9914, 0.0416, 0.6987], ["Si", 0.3591, 0.6293, 0.2437], ["O", 0.8523, 0.4279, 0.4491], ["La", 0.4372, 0.2188, 0.9472], ["Si", 0.2868, 0.1965, 0.1698], ["N", 0.7799, 0.3677, 0.9802], ["La", 0.8013, 0.7307, 0.17], ["La", 0.4036, 0.9017, 0.0798], ["Si", 0.2962, 0.9805, 0.8474], ["O", 0.9501, 0.1955, 0.0135], ["O", 0.3332, 0.2594, 0.7758], ["O", 0.3821, 0.3075, 0.1536], ["Si", 0.1792, 0.8168, 0.2701], ["N", 0.7098, 0.5489, 0.2605], ["O", 0.512, 0.9771, 0.2388], ["N", 0.2648, 0.1813, 0.311], ["O", 0.8226, 0.2928, 0.1943], ["La", 0.3373, 0.3519, 0.3723], ["La", 0.1005, 0.0106, 0.0464], ["N", 0.6621, 0.5794, 0.4752], ["Si", 0.8774, 0.3105, 0.067], ["O", 0.377, 0.5336, 0.6245], ["N", 0.6257, 0.2438, 0.832], ["N", 0.2408, 0.8873, 0.9524], ["Si", 0.8503, 0.3544, 0.5844], ["La", 0.6205, 0.3575, 0.1785], ["O", 0.9737, 0.957, 0.8749], ["La", 0.8528, 0.5449, 0.8961], ["La", 0.4901, 0.5848, 0.9231], ["Si", 0.6094, 0.0741, 0.2106], ["Si", 0.6619, 0.3617, 0.8978], ["O", 0.285, 0.6649, 0.7747], ["La", 0.1297, 0.0632, 0.3939], ["N", 0.3397, 0.9282, 0.7185], ["O", 0.0853, 0.4569, 0.604], ["Si", 0.6873, 0.1836, 0.7136], ["Si", 0.6093, 0.6259, 0.344], ["La", 0.1183, 0.7729, 0.8473], ["O", 0.1382, 0.3546, 0.4307], ["La", 0.239, 0.4555, 0.0916], ["O", 0.601, 0.8745, 0.5381], ["N", 0.1756, 0.2209, 0.6302], ["O", 0.7172, 0.8618, 0.8452], ["O", 0.4264, 0.0242, 0.8858], ["O", 0.6876, 0.8652, 0.065], ["N", 0.3224, 0.7709, 0.2527], ["O", 0.5094, 0.6823, 0.7205], ["N", 0.9415, 0.0756, 0.3289], ["N", 0.1883, 0.0804, 0.8339], ["N", 0.1091, 0.3073, 0.8513], ["O", 0.5917, 0.1865, 0.2874], ["N", 0.7239, 0.2889, 0.6115], ["O", 0.3498, 0.7601, 0.5696], ["O", 0.9044, 0.961, 0.1222], ["Si", 0.0435, 0.7977, 0.5291], ["N", 0.1298, 0.8497, 0.6343], ["O", 0.7329, 0.0261, 0.2633], ["Si", 0.0505, 0.6655, 0.0959], ["Si", 0.2712, 0.8782, 0.6075], ["O", 0.5862, 0.1004, 0.6643], ["O", 0.6243, 0.1162, 0.077], ["Si", 0.871, 0.9788, 0.258], ["O", 0.4709, 0.6036, 0.332], ["O", 0.6517, 0.3654, 0.386], ["O", 0.5544, 0.3874, 0.9909], ["O", 0.1013, 0.7766, 0.1585], ["O", 0.8713, 0.4694, 0.6659], ["O", 0.3058, 0.9695, 0.4998], ["O", 0.4113, 0.5983, 0.1149], ["La", 0.5491, 0.8979, 0.7327], ["La", 0.7886, 0.1953, 0.3859], ["O", 0.6636, 0.4802, 0.8163], ["N", 0.1134, 0.7845, 0.3982], ["Si", 0.0744, 0.2784, 0.9888], ["N", 0.2553, 0.532, 0.2822], ["La", 0.5665, 0.4397, 0.6133], ["O", 0.0229, 0.5871, 0.7741], ["La", 0.3925, 0.1431, 0.6082], ["La", 0.2277, 0.4667, 0.7672], ["Si", 0.1956, 0.2133, 0.7771], ["La", 0.7912, 0.0276, 0.9572], ["N", 0.9751, 0.664, 0.5526], ["O", 0.9962, 0.3916, 0.0422], ["O", 0.3418, 0.454, 0.9189], ["O", 0.7978, 0.1002, 0.7521], ["La", 0.0735, 0.5571, 0.38], ["O", 0.9345, 0.8926, 0.5461], ["O", 0.147, 0.6154, 0.0073], ["Si", 0.9865, 0.5539, 0.646], ["Si", 0.6585, 0.7932, 0.955], ["O", 0.5194, 0.791, 0.9384]]}, "run_times": ["r²SCAN and HSE06 on the channel's crystal in our DFT code (4 atoms): 11 s on 16 vCPUs (Intel Xeon).", "melt, quench and vibrations of the glass with PET-MAD, 6 runs (106 atoms): 1,313 to 2,566 s each on 4 vCPUs (AMD EPYC, Intel Xeon).", "r²SCAN relaxation of the glass in our DFT code, 6 runs (106 atoms): 269 to 445 s each on 16 vCPUs (AMD EPYC, Intel Xeon).", "levels of the glass in our DFT code, once with HSE06 and twice with dielectric-dependent PBE0, 6 runs (106 atoms): 243 to 500 s each on 16 vCPUs (AMD EPYC, Intel Xeon).", "melt and quench of the insulator on the channel with PET-MAD, 10 runs (287 atoms): 1,179 to 2,441 s each on 16 vCPUs (AMD EPYC).", "r²SCAN relaxation of the stack in our DFT code, 10 runs (377 atoms): 474 to 2,913 s each on 16 vCPUs (AMD EPYC, Intel Xeon)."]}